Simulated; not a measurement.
{"molecule": "NbF4", "what": "How niobium tetrafluoride ionises, takes up an electron and breaks into ions, in the gas", "formula": "F4Nb", "about": "Each species is calculated as one molecule in vacuum, in its lowest form found. Molecules are chosen to fill series, and some have never been made.", "series": ["The ions of MF4, in the gas", "The ions of NbX4, in the gas", "The ions of NbFₙ, in the gas", "The ions of NbF₄₋ₙClₙ, in the gas", "Ions by the loss of F from MF4, in the gas", "Ions by the loss of X from NbX4, in the gas", "Ions by the loss of F from NbFₙ, in the gas", "Ions by the loss of F from NbF₄₋ₙClₙ, in the gas"], "method": {"program": "PySCF 2.15.1, with density fitting. Our own code converges most of its orbitals, by direct minimisation, moves the atoms, and does some of its sums in a faster order.", "structures": "Relaxed in ωB97X-D3(BJ) and def2-TZVP (def2-SVP on C and H past 12 atoms), with core potentials beyond Kr, and with diffuse s and p functions for an anion. Differences of its forces gave the harmonic vibrations. Hirshfeld's charges and spins rest on spherical, spin-restricted Hartree–Fock atoms in their ground configurations, with fractional fillings.", "search": "A neutral's shapes, conformers and spins were searched with the learned potential OrbMol-v2, and then with DFT. Each ion was relaxed in its likely spins, first in def2-SVP, from the neutral's structure, from forms that the potential proposed and, with up to 8 atoms, from stretched and bent ones. It's the lowest form that any start reached, even if its bonds changed. Other isomers weren't searched for, and may lie lower.", "energies": "Differences of single points on those structures, with all electrons and scalar relativity (X2C), in x2c-TZVPPall with diffuse s, p and d functions (on H, x2c-TZVPall with a diffuse s). Each electronic state is the lowest found in ωB97X-D3(BJ), and the other methods start from it. Open shells are unrestricted, and so is a singlet where that was found to lower it. The main method is ωB97M-V, whose VV10 term is added after convergence, and B2GP-PLYP is a double hybrid. Each species has the spin that is lowest in ωB97M-V, unless all three other functionals put another lower. PBE0, and r²SCAN more so, tend to spread a hole or an extra electron too widely, which makes such ions too stable. An anion counts only if it holds its electron, in ωB97M-V and at its own structure, since the energy of one that doesn't depends on the basis.", "CCSD(T)": "On BHandHLYP's determinant of the same state, in x2c-QZVPPall with diffuse s to f functions (on H, x2c-TZVPPall with diffuse s and p). The empty orbitals are cut to the natural ones with fillings over about 10⁻⁴, and MP2 adds the rest. The valence is correlated, with the outer core of groups 1 to 12 and the filled d shell of groups 13 and 14. It isn't extrapolated to a complete basis.", "shared_terms": "Every method's value includes the same spin–orbit shift, from two-component X2C with Boettger's screening, in a split-valence basis, with 30% exact and 70% non-collinear Slater exchange, whose spin part is scaled where a transition metal's spin would otherwise change. In tests that scaling itself lowered a state by up to 0.14 eV (2% of an ionisation energy), and which states had it isn't recorded. The shift can also miss much of a degenerate level's lowering, which matters most in small radicals of heavy metals. Adiabatic values and thresholds are for 0 K, with the same unscaled zero-point energies. Vertical ones have none. An affinity is positive where the anion lies below the neutral.", "neutrals_whose_search_was_refined_in_PBE0-D3(BJ)_in_dft": ["NbF4", "NbF3"]}, "checks_against_measurements": ["On 24 measured vertical ionisation energies of transition metals' compounds (d⁰ and d¹⁰ halides and oxides, metallocenes and two carbonyls), ωB97M-V is off by a mean of 0.22 eV (2.3%), which passes the limit of 5% that was set beforehand, as do its trends. It had no case like this one, so this counts as unchecked.", "On 23 measured adiabatic ionisation energies of transition metals' compounds (small oxides, carbonyls, Cp compounds and three monofluorides), ωB97M-V is off by a mean of 0.22 eV (2.9%), which passes the limit of 5% that was set beforehand, as do its trends. It had no case like this one, so this counts as unchecked.", "On 36 measured adiabatic electron affinities of transition metals' compounds (mostly oxides and carbonyls, with only two halides), ωB97M-V is off by a mean of 0.20 eV (9.8%), which passes the limit of 12% that was set beforehand, as do its trends. It had no case like this one, so this counts as unchecked.", "On 14 measured vertical detachment energies (two thirds of them of metal halides' closed-shell anions), ωB97M-V is off by a mean of 0.13 eV (2.7%), but that is too few to judge. It gave no value for 1 more. Its mean signed error is -2.0%, and its largest is 0.22 eV. Its differences between related molecules are 17% off, and 5 of the 5 that are clearly not zero have the right sign. The other methods' mean errors are PBE0-D3(BJ) 11.1% on 14, r²SCAN-D4 15.0% on 14, B2GP-PLYP-D3(BJ) 5.4% on 14, CCSD(T) 1.2% on 14.", "On 16 measured thresholds of dissociative ionisation (of halomethanes, three hydrides and three carbonyls), ωB97M-V is off by a mean of 0.25 eV (2.1%), which passes the limit of 3% that was set beforehand, as do its trends. It had no case like this one, so this counts as unchecked.", "Vertical affinities and the other thresholds have no check of their own."], "check_of_the_search": "120 of these molecules, of up to 25 atoms, were drawn at random and calculated again from other starts, with twice the search. Of 63 main-group ones, 59 kept their ionisation energies and adiabatic affinity within 0.05 eV (about 0.5% of an ionisation energy), and in 1 a value changed by over 0.2 eV or only one search found the ion. Of 57 with a transition metal, 54 kept their ionisation energies and adiabatic affinity within 0.05 eV (about 0.5% of an ionisation energy), and in none a value changed by over 0.2 eV or only one search found the ion.", "check_in_a_second_code": "Psi4 1.11 repeated ωB97M-V's single points for 56 small molecules drawn at random, from its own first guess and with no search for the electronic state. Of 99 adiabatic ionisation energies and affinities, 88 agree within 0.02 eV (about 0.2% of an ionisation energy, or 1% of an affinity), and 9 differ by over 0.1 eV. In 8 of those Psi4's total energies are the higher, as they would be if it stopped in a higher state. The median difference is 0.3 meV. ", "doubts": ["Some of these results are doubtful; see the notes after them."], "ionisation": {"vertical_ionisation_energy": {"eV": {"ωB97M-V": 9.08, "PBE0-D3(BJ)": 9.04, "r²SCAN-D4": 8.71, "B2GP-PLYP-D3(BJ)": 8.92, "CCSD(T)": 8.98}, "agreement": "They agree on its sign, and span 0.37 eV (4% of ωB97M-V's).", "of_which_eV": {"spin–orbit": 0.0}}, "adiabatic_ionisation_energy": {"eV": {"ωB97M-V": 8.25, "PBE0-D3(BJ)": 8.19, "r²SCAN-D4": 8.0, "B2GP-PLYP-D3(BJ)": 8.16, "CCSD(T)": 8.2}, "agreement": "They agree on its sign, and span 0.25 eV (3% of ωB97M-V's).", "of_which_eV": {"zero-point": 0.04, "spin–orbit": 0.0}}, "the_ion's_relaxation_from_the_neutral's_structure_in_ωB97M-V_eV": -0.87, "the_orbital_that_is_emptied_in_ωB97M-V": {"percent_on": {"Nb 4d": 67, "F 2p": 18, "Nb 5s": 7, "beyond the free atoms' filled and partly filled shells": 8}, "rms_radius_Å": 1.3, "without_that_electron_it_is_a": "singlet"}}, "attachment": {"vertical_electron_affinity": {"eV": {"ωB97M-V": 0.59, "PBE0-D3(BJ)": 0.48, "r²SCAN-D4": 0.36, "B2GP-PLYP-D3(BJ)": 0.42, "CCSD(T)": 0.57}, "agreement": "They agree on its sign, and span 0.23 eV (39% of ωB97M-V's).", "of_which_eV": {"spin–orbit": 0.0}}, "adiabatic_electron_affinity": {"eV": {"ωB97M-V": 1.66, "PBE0-D3(BJ)": 1.37, "r²SCAN-D4": 1.33, "B2GP-PLYP-D3(BJ)": 1.59, "CCSD(T)": 1.73}, "agreement": "They agree on its sign, and span 0.40 eV (24% of ωB97M-V's).", "of_which_eV": {"zero-point": 0.03, "spin–orbit": 0.0}}, "anion's_vertical_detachment_energy": {"eV": {"ωB97M-V": 2.56, "PBE0-D3(BJ)": 2.32, "r²SCAN-D4": 2.13, "B2GP-PLYP-D3(BJ)": 2.44, "CCSD(T)": 2.57}, "agreement": "They agree on its sign, and span 0.44 eV (17% of ωB97M-V's).", "of_which_eV": {"spin–orbit": 0.0}}, "the_ion's_relaxation_from_the_neutral's_structure_in_ωB97M-V_eV": -1.03, "the_extra_electron's_orbital_in_the_relaxed_anion_in_ωB97M-V": {"percent_on": {"Nb 4d": 67, "Nb 5s": 28}, "rms_radius_Å": 1.6, "without_that_electron_it_is_a": "doublet"}}, "breaking": {"a_threshold_is": "The least energy that an electron has to bring, for two parts at rest in their lowest forms. An ion can appear later than that, since no barrier or rate of breaking is calculated, and attachment happens only at the molecule's resonances, which aren't calculated either. A negative threshold means that the step gives out energy. To break a bond into neutrals or an ion pair, an electron usually has to excite the molecule first, which can take several eV more than the energy given. Only the breaks that are listed were calculated, and another, such as one within a ligand or the loss of H2 or HX, may need less.", "breaks": [{"parts": [{"species": "NbF3", "name": "niobium trifluoride", "spins": {"NbF3": "triplet", "NbF3⁺": "doublet", "NbF3⁻": "doublet"}, "in_ωB97M-V_eV": {"adiabatic ionisation energy": 8.33, "adiabatic electron affinity": 1.06}}, {"species": "F", "name": "fluorine atom", "spins": {"F": "doublet", "F⁺": "triplet", "F⁻": "singlet"}, "in_ωB97M-V_eV": {"adiabatic ionisation energy": 17.43, "adiabatic electron affinity": 3.34}}], "thresholds": [{"bond dissociation energy at 0 K": "NbF4 → NbF3 + F", "eV": {"ωB97M-V": 5.69, "PBE0-D3(BJ)": 5.6, "r²SCAN-D4": 5.83, "B2GP-PLYP-D3(BJ)": 5.7, "CCSD(T)": 5.71}, "agreement": "They agree on its sign, and span 0.23 eV (4% of ωB97M-V's).", "of_which_eV": {"zero-point": -0.08, "spin–orbit": 0.0}}, {"dissociative ionisation": "e⁻ + NbF4 → NbF3⁺ + F + 2 e⁻", "eV": {"ωB97M-V": 14.02, "PBE0-D3(BJ)": 13.94, "r²SCAN-D4": 14.01, "B2GP-PLYP-D3(BJ)": 13.99, "CCSD(T)": 14.03}, "agreement": "They agree on its sign, and span 0.09 eV (1% of ωB97M-V's).", "of_which_eV": {"zero-point": -0.05, "spin–orbit": 0.0}, "dissociation_energy_of_NbF4⁺_into_these_in_ωB97M-V_eV": 5.77}, {"dissociative ionisation": "e⁻ + NbF4 → NbF3 + F⁺ + 2 e⁻", "eV": {"ωB97M-V": 23.12, "PBE0-D3(BJ)": 23.03, "r²SCAN-D4": 23.35, "B2GP-PLYP-D3(BJ)": 23.07, "CCSD(T)": 23.03}, "agreement": "They agree on its sign, and span 0.32 eV (1% of ωB97M-V's).", "of_which_eV": {"zero-point": -0.08, "spin–orbit": 0.0}, "dissociation_energy_of_NbF4⁺_into_these_in_ωB97M-V_eV": 14.87}, {"dissociative attachment": "e⁻ + NbF4 → NbF3⁻ + F", "eV": {"ωB97M-V": 4.63, "PBE0-D3(BJ)": 4.68, "r²SCAN-D4": 4.92, "B2GP-PLYP-D3(BJ)": 4.64, "CCSD(T)": 4.57}, "agreement": "They agree on its sign, and span 0.35 eV (8% of ωB97M-V's).", "of_which_eV": {"zero-point": -0.1, "spin–orbit": -0.01}, "dissociation_energy_of_NbF4⁻_into_these_in_ωB97M-V_eV": 6.29}, {"dissociative attachment": "e⁻ + NbF4 → NbF3 + F⁻", "eV": {"ωB97M-V": 2.35, "PBE0-D3(BJ)": 2.38, "r²SCAN-D4": 2.54, "B2GP-PLYP-D3(BJ)": 2.35, "CCSD(T)": 2.36}, "agreement": "They agree on its sign, and span 0.19 eV (8% of ωB97M-V's).", "of_which_eV": {"zero-point": -0.08, "spin–orbit": 0.0}, "dissociation_energy_of_NbF4⁻_into_these_in_ωB97M-V_eV": 4.01}, {"ion pair": "e⁻ + NbF4 → NbF3⁺ + F⁻ + e⁻", "eV": {"ωB97M-V": 10.68, "PBE0-D3(BJ)": 10.72, "r²SCAN-D4": 10.73, "B2GP-PLYP-D3(BJ)": 10.64, "CCSD(T)": 10.68}, "agreement": "They agree on its sign, and span 0.09 eV (1% of ωB97M-V's).", "of_which_eV": {"zero-point": -0.05, "spin–orbit": 0.0}}]}], "notes": ["In ωB97M-V the lowest dissociative ionisation here is e⁻ + NbF4 → NbF3⁺ + F + 2 e⁻, at 14.02 eV. It's the lowest in the other methods too.", "In ωB97M-V the lowest dissociative attachment here is e⁻ + NbF4 → NbF3 + F⁻, at 2.35 eV. It's the lowest in the other methods too."]}, "structures": [{"species": "NbF4", "spin": "doublet", "⟨S²⟩_in_ωB97M-V": 0.75, "in_ωB97X-D3(BJ)": {"parts": [{"part": "Nb", "count": 1, "Hirshfeld_charge_e": 1.03, "Hirshfeld_spin": 0.85}, {"part": "F", "count": 4, "distances_Å": {"Nb–F": 1.863}, "Hirshfeld_charge_e": -0.26, "Hirshfeld_spin": 0.04}], "angles_degrees": {"F–Nb–F": [100, 101, 130]}, "zero_point_energy_eV": 0.225, "harmonic_wavenumbers_cm⁻¹": "148 164 170 171 194 659 699 713 714", "atoms_Å": "Nb 0.000 0.000 0.000; F 0.030 1.361 -1.271; F -0.863 -0.063 1.649; F 1.781 0.005 0.547; F -0.953 -1.303 -0.929"}}, {"species": "NbF4⁺", "spin": "singlet", "starts_relaxed": {"by the learned potential": 24, "by DFT": 8}, "in_ωB97X-D3(BJ)": {"parts": [{"part": "Nb", "count": 1, "Hirshfeld_charge_e": 1.46}, {"part": "F", "count": 4, "distances_Å": {"Nb–F": 1.786}, "Hirshfeld_charge_e": -0.12}], "angles_degrees": {"F–Nb–F": [109, 110]}, "zero_point_energy_eV": 0.268, "harmonic_wavenumbers_cm⁻¹": "196 200 202 206 207 812 835 836 836", "atoms_Å": "Nb 0.000 0.000 0.000; F -0.285 1.516 -0.901; F -0.887 0.051 1.549; F 1.747 -0.188 0.321; F -0.577 -1.385 -0.969"}}, {"species": "NbF4⁻", "spin": "singlet", "spins_relaxed": ["singlet", "triplet"], "electronic_energies_of_other_low_spins_over_this_one_eV": {"triplet": {"ωB97M-V": 0.41, "PBE0-D3(BJ)": 0.2, "r²SCAN-D4": 0.21, "B2GP-PLYP-D3(BJ)": 0.37}}, "starts_relaxed": {"by the learned potential": 40, "by DFT": 16}, "in_ωB97X-D3(BJ)": {"parts": [{"part": "Nb", "count": 1, "Hirshfeld_charge_e": 0.41}, {"part": "F", "count": 4, "distances_Å": {"Nb–F": 1.921}, "Hirshfeld_charge_e": -0.35}], "angles_degrees": {"F–Nb–F": [90, 171]}, "zero_point_energy_eV": 0.196, "harmonic_wavenumbers_cm⁻¹": "40 125 188 189 256 540 606 607 608", "atoms_Å": "Nb 0.000 0.000 0.000; F 0.349 1.032 -1.582; F -0.525 -0.795 1.668; F 1.598 0.688 0.813; F -1.419 -0.928 -0.902"}}], "notes_on_the_results": {"doubts": ["The singlet of NbF3 lies too close to its triplet to be sure of its spin.", "The methods disagree on the spin of NbF3⁻: the quartet is lower in PBE0-D3(BJ) and r²SCAN-D4, by up to 0.12 eV. The relaxed NbF3⁻ is taken as the doublet in every method.", "In ωB97M-V, NbF4⁻ at the neutral's structure is a mixture of spins (⟨S²⟩ is 0.20, against 0.00 for a pure singlet), and no energy is corrected for that."]}, "run_times": ["ωB97X-D3(BJ) relaxations of a neutral species, with its vibrations, and its single points in four functionals and with spin–orbit coupling, and its ions at that structure, its Hartree–Fock orbitals and its dipole in small fields, in PySCF, 3 runs (1 to 5 atoms): 14 to 606 s each on 4 vCPUs (AMD EPYC).", "CCSD(T) in a quadruple-zeta basis, in PySCF, 12 runs (4 to 5 atoms): 84 to 1,215 s each on 16 vCPUs (AMD EPYC, Intel Xeon).", "search over the ions' shapes, conformers and spins, with the learned potential OrbMol-v2, 2 runs (4 to 5 atoms): 19 to 22 s each on 4 vCPUs (AMD EPYC, Intel Xeon).", "ωB97X-D3(BJ) relaxations of a cation, with its vibrations, and its single points in four functionals and with spin–orbit coupling, in PySCF, 3 runs (1 to 5 atoms): 10 to 274 s each on 4 vCPUs (AMD EPYC).", "ωB97X-D3(BJ) relaxations of an anion, with its vibrations, and its single points in four functionals and with spin–orbit coupling, in PySCF, 3 runs (1 to 5 atoms): 13 to 918 s each on 4 vCPUs (AMD EPYC).", "CCSD(T) in a quadruple-zeta basis, in PySCF, 3 runs (1 atoms): 7 to 8 s each on 4 vCPUs (AMD EPYC).", "a repeat of two charges' ωB97M-V single points, for the orbital between them, in PySCF (5 atoms): 68 s on 4 vCPUs (AMD EPYC)."]}